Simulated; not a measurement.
{"formula": "Ca2InS4", "space_group": "P-1", "property": "relaxed structure and formation energy", "method": {"name": "r²SCAN", "program": "dft", "known_error": "On compounds other than oxides and halides in our tests, it missed measured formation enthalpies by 0.06 eV per atom and volumes by 1.6% on average. Its competing phases and elements may have used any of our builds. Put on one zero, their energies agreed within 0.13 meV per atom in nine of ten, but about one magnetic run in fifty ended in another state."}, "notes": ["A learned potential took the relaxation's first steps, and DFT finished it. No distortion of lower symmetry was looked for, except any that an order of spins or orbitals brings, so the crystal may be unstable against one.", "The hull is built from a list of measured and predicted phases of these elements, in the same method. Most of those were relaxed by a learned potential and then loosely by DFT, which in a few left the potential's cell as it was.", "A label such as Ca1 counts that element's sites, in the structure's order.", "The formation energy is relative to fcc Ca, tetragonal In and orthorhombic S₈.", "Our list of phases has no other structure of this formula, so none was compared.", "The gap in r²SCAN is typically 20 to 30% too narrow, by our tests."], "structure": {"cell": {"a": 5.785, "b": 9.055, "c": 12.75, "alpha": 82.27, "beta": 89.87, "gamma": 90.12}, "sites": [["Ca", "2i", 0.2436, 0.092, 0.3792], ["Ca", "2i", 0.2495, 0.629, 0.5572], ["Ca", "2i", 0.2508, 0.3805, 0.9526], ["Ca", "2i", 0.2501, 0.8169, 0.8251], ["In", "2i", 0.2059, 0.8609, 0.1486], ["In", "2i", 0.3099, 0.1932, 0.6563], ["S", "2i", 0.0629, 0.5564, 0.7621], ["S", "2i", 0.2458, 0.3478, 0.4885], ["S", "2i", 0.2421, 0.1328, 0.8468], ["S", "2i", 0.253, 0.1307, 0.149], ["S", "2i", 0.2548, 0.7884, 0.3431], ["S", "2i", 0.2522, 0.673, 0.0277], ["S", "2i", 0.2543, 0.9326, 0.6019], ["S", "2i", 0.4286, 0.5513, 0.7616]], "relaxed_in": "r²SCAN", "before_relaxation": {"source": "a guess, made by putting other elements into another crystal's structure, and relaxing or resizing it with learned potentials", "space_group": "P-1", "cell": {"a": 5.757, "b": 9.081, "c": 12.699, "alpha": 81.52, "beta": 89.85, "gamma": 89.99}, "sites": [["Ca", "2i", 0.2384, 0.0919, 0.3802], ["Ca", "2i", 0.2473, 0.6264, 0.5587], ["Ca", "2i", 0.2508, 0.3757, 0.9579], ["Ca", "2i", 0.2546, 0.8173, 0.8224], ["In", "2i", 0.2023, 0.8596, 0.1472], ["In", "2i", 0.3142, 0.1922, 0.6577], ["S", "2i", 0.0616, 0.5559, 0.7639], ["S", "2i", 0.2446, 0.3481, 0.4885], ["S", "2i", 0.2467, 0.13, 0.8499], ["S", "2i", 0.2507, 0.1297, 0.1495], ["S", "2i", 0.2516, 0.7884, 0.3431], ["S", "2i", 0.2566, 0.6749, 0.0256], ["S", "2i", 0.2584, 0.9328, 0.602], ["S", "2i", 0.4276, 0.5476, 0.7617]]}}, "values": {"formation_energy_eV_per_atom": -1.611, "energy_above_hull_meV_per_atom": 69, "cohesive_energy_eV_per_atom": 4.24, "band_gap_eV": 2.13, "gap_is_direct": false, "least_direct_gap_eV": 2.17, "density_g_per_cm3": 3.24, "volume_Å3_per_atom": 23.64, "magnetic_order": "none", "dimensions_of_bonding": 3, "is_polar": false, "nearest_neighbours_Å": {"S–S": 2.12, "In–S": 2.42, "Ca–S": 2.73}, "neighbours": {"Ca1": "6 S at 2.85 to 3.01 Å [CaS₆ octahedron, angles 79 to 120°]", "Ca2 and Ca4": "7 S at 2.73 to 2.98 Å [distorted CaS₇ pentagonal bipyramid]", "Ca3": "7 S at 2.77 to 3.14 Å [distorted CaS₇ pentagonal bipyramid]", "In1 and In2": "5 S (4 at 2.42 to 2.59 and 1 at 3.19 to 3.27 Å) [more S from 3.74 Å]", "S1 and S8": "1 S at 2.12 Å and 3 Ca at 2.81 to 2.93 Å", "S2, S4 and S6": "1 In at 2.42 to 2.46 Å and 4 Ca at 2.73 to 3.14 Å", "S3 and S5": "3 In (2 at 2.45 to 2.59 and 1 at 3.19 to 3.27 Å) and 2 Ca at 2.77 to 2.91 Å", "S7": "1 In at 2.57 Å and 5 Ca at 2.88 to 3.01 Å"}, "shortest_distances_of_other_pairs_Å": {"Ca–In": 3.73, "In–In": 3.74, "Ca–Ca": 3.88}, "lowest_mixture_of_other_formulas": [{"formula": "CaS", "space_group": "Fm-3m", "share_of_atoms": 0.571, "formation_energy_eV_per_atom": -2.461, "structure_is_from": "the Materials Project"}, {"formula": "In2S3", "space_group": "I4_1/amd", "share_of_atoms": 0.357, "formation_energy_eV_per_atom": -0.767, "structure_is_from": "the Materials Project"}, {"formula": "S", "share_of_atoms": 0.071}], "energy_above_that_mixture_meV_per_atom": 69}, "notes_on_the_results": {"notes": ["Through its 6 to 7 S, each Ca shares faces with 0 to 2 Ca, edges with 4 to 7 Ca and 2 to 4 In, and corners with 3 to 5 Ca and 0 to 3 In. Through its 5 S, In1 shares edges with 5 Ca and 2 In, and corners with 4 Ca and 2 In (In–S–In 176°). Through its 5 S, In2 shares edges with 6 Ca and 2 In, and corners with 3 Ca and 2 In (In–S–In 173°).", "The relaxed crystal is itself among the listed phases, one built by analogy with a form of Ba₂InS₄.", "No moments survive from a start with parallel spins.", "The band gap is indirect, from Γ to the zone-boundary point k = (0, 0.5, 0.5). The least direct gap lies at Γ. Here k is in the reciprocal axes of the conventional cell."]}, "run_times": {"relaxation_and_ground_state": ["The learned potential PET-MAD, first guess at the structure, which DFT may not use (28 atoms): 11 s on 4 vCPUs (AMD EPYC).", "r²SCAN single point, 2 runs (28 atoms): 16 s (16 k-points, spin-polarised) and 18 s (64 k-points) on 16 vCPUs (AMD EPYC).", "r²SCAN relaxation (28 atoms, 16 k-points, 6 steps): 17 s on 16 vCPUs (AMD EPYC).", "r²SCAN single point with band energies, 3 runs (28 atoms, 16 k-points): from 12 s (bands at 15 k-points) to 33 s (bands at 85 k-points) on 16 vCPUs (AMD EPYC), summing to 67 s.", "Together these used 32 vCPU-minutes."]}}